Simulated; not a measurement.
{"formula": "SrAg(CO3)2", "space_group": "C2/c", "property": "effective masses", "method": {"name": "r²SCAN without spin–orbit coupling or phonons, as the bare bands' conductivity masses, averaged over each edge's carriers at 300 K", "program": "The DFT code and BoltzTraP2 26.3.1", "known_error": "We have no test on magnets or on bands as narrow as its electrons', whose masses depend strongly on the functional, and whose real carriers often hop as small polarons."}, "notes": ["A carrier's mass is the harmonic mean over directions.", "The distance to the next band is the least at one k-point, among the states within 0.1 eV of the edge.", "The moments are held in their order, which a real crystal may have lost at 300 K. Another order, even of nearly the same energy, can halve or double a heavy mass.", "Coordinates of k are in the reciprocal axes of the conventional cell.", "The remaining notes are on the crystal's structure and ground state.", "r²SCAN can choose the wrong magnetic order, or give one to a crystal that really has none."], "caution": "Some of these results are doubtful; see the notes after them.", "structure": {"cell": {"a": 7.885, "b": 10.71, "c": 6.929, "beta": 111.9}, "sites": [["Ag", "4e", 0, 0.1122, 0.25], ["Sr", "4e", 0, 0.5885, 0.25], ["C", "8f", 0.2487, 0.3484, 0.2832], ["O", "8f", 0.1243, 0.3987, 0.1281], ["O", "8f", 0.1477, 0.076, 0.5754], ["O", "8f", 0.2281, 0.2694, 0.7013]], "relaxed_in": "r²SCAN", "starting_structure": "a calculated one from the Alexandria database"}, "values": {"electron_mass_mₑ": 3.8, "electron_masses_by_direction_mₑ": {"at 8° from [101]": 2.1, "along b": 5.6, "at 16° from [10−1]": 7.3}, "electron_density_of_states_mass_mₑ": 3.6, "effective_density_of_conduction_states_at_300_K_per_cm3": 1.7e+20, "conduction_bottom_at": "zone-boundary point k = (0, 0, 0.5)", "distance_to_the_next_conduction_band_of_its_spin_eV": 3.82, "hole_mass_mₑ": 2.9, "hole_masses_by_direction_mₑ": {"at 6° from the normal to the ab plane": 1.5, "along b": 3.1, "at 6° from a": 26}, "hole_density_of_states_mass_mₑ": 4.7, "effective_density_of_valence_states_at_300_K_per_cm3": 2.6e+20, "valence_top_at": "zone-boundary point k = (0, 1, 0.5)", "distance_to_the_next_valence_band_of_its_spin_eV": 0.24}, "ground_state": {"method": "r²SCAN", "program": "dft", "energy_above_hull_meV_per_atom": 69, "magnetic_order": "antiferromagnetic"}, "notes_on_the_results": {"notes": ["The gap of these bands, 0.36 eV, is well under HSE06's, 1.38, so their edges may be other states than the real ones, or have other shapes.", "The remaining notes are on the crystal's structure and ground state.", "Started from a learned potential's guess instead, DFT relaxes the crystal into another form, with space group C2/c and 13.14 Å³ per atom, which is 36 meV per atom lower, and which the energy above the hull doesn't count.", "In r²SCAN, a gap as narrow as this crystal's is often half the real one, or less."]}, "run_times": {"this_property": ["r²SCAN single point with band energies, 5 runs (20 atoms, 144 k-points, spin-polarised): from 37 s (bands at 63 k-points) to 2.0 min (bands at 320 k-points) on 16 vCPUs (AMD EPYC), summing to 6.8 min.", "BoltzTraP2, band interpolation and Boltzmann transport (20 atoms, 6 bands, 570 irreducible k-points): 5 s on 4 vCPUs (Intel Xeon).", "Together these used 1.8 vCPU-hours."]}}